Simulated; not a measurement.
{"formula": "K2AcNpS4", "space_group": "P2/m", "property": "altermagnetism and spin splitting", "method": {"name": "r²SCAN+rVV10", "program": "dft", "known_error": "Its classing of a given order agreed with a second analysis for all 137 antiferromagnets in our tests, so it is as sure as the calculated order and structure."}, "notes": ["These values belong to the calculated collinear order, which may well not be the real one, and another order would have others.", "The values leave out spin–orbit coupling.", "The remaining notes are on the crystal's structure and ground state.", "A partly filled 5f shell has several states in r²SCAN, and a calculation can end in one that is up to 0.1 eV per atom above the lowest, with another gap and another ranking of the magnetic orders.", "The moments on neptunium are the spins alone, without the orbital moment, which opposes the spin and is usually as large or larger. The real moments on neptunium, and their order, may be quite different, or they may vanish.", "r²SCAN puts the filled 5f levels of neptunium too high and the empty ones too low, so the real gap may be much wider than r²SCAN's.", "With spin–orbit coupling a gap in r²SCAN+rVV10 is usually too narrow, so it needn't be nearer the real one than the gap without.", "r²SCAN+rVV10 can choose the wrong magnetic order, or give one to a crystal that really has none."], "caution": "The crystal's structure or ground state is in some doubt; see the notes after the results.", "structure": {"cell": {"a": 7.426, "b": 4.277, "c": 7.694, "beta": 108.7}, "sites": [["K", "1a", 0, 0, 0], ["K", "1e", 0.5, 0.5, 0], ["Ac", "1f", 0, 0.5, 0.5], ["Np", "1g", 0.5, 0, 0.5], ["S", "2m", 0.2515, 0, 0.7164], ["S", "2n", 0.2743, 0.5, 0.2896]], "relaxed_in": "r²SCAN+rVV10", "starting_structure": "a calculated one from the Alexandria database"}, "values": {"is_altermagnet": false, "largest_spin_moment_within_a_sphere_μB": 3.69}, "ground_state": {"method": "r²SCAN+rVV10", "program": "dft", "energy_above_hull_meV_per_atom": 11, "magnetic_order": "antiferromagnetic", "kind_of_order_is_decided_in_this_method": false}, "notes_on_the_results": {"notes": ["In the calculated order, spins are parallel out to 4.28 Å, and opposed in all of the Np–Np pairs at 7.43 Å and in all at 7.69 Å. The real crystal's pattern can be another.", "It isn't an altermagnet, since a translation takes one spin's atoms to the other's, which makes the two spins' bands the same at every k-point. None of the orders that were searched is one.", "The remaining notes are on the crystal's structure and ground state.", "The magnetic order is undecided, since the lowest states are too close to rank with confidence.", "The gap depends on the order: in r²SCAN+rVV10 and on the same k-points, another state, with a net moment of 4.0 μB per formula unit, has a gap that is 0.11 eV narrower."]}}